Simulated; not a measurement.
{"formula": "PtS2", "space_group": "R-3m", "property": "point defect", "of": {"defect": "Cr on Pt's site"}, "method": {"name": "HSE06 supercell at one k-point, with the atoms held where r²SCAN+rVV10 left them after a search in PBEsol, and corrected for its size", "program": "VASP 6.6.1, with our DFT code for the band gap and the permittivities, and pydefect 0.10.1 for the correction", "known_error": "Twelve levels of V to Ni in five semiconductors, none an oxide or halide, lay 0.2 eV too near the valence band on average and up to 0.75."}, "notes": ["Charges from +2 to −2 were calculated, in a supercell of 48 atoms whose images lie 10.2 Å apart. There, at one mean-value k-point, away from Γ, VASP relaxed 29 defect structures with PBEsol, and then, with r²SCAN+rVV10, the best at each charge that the defect held. A relaxation stops, often at its first step in the second functional, once it is predicted to gain under 4 meV more in the first or 8 meV in the second, and that gain is counted. One that runs out of steps may have up to 50 meV left. The size correction (after Kumagai and Oba) uses a static permittivity of 4.1 to 13.3 by axis.", "The remaining notes are on the crystal's structure and ground state.", "The gap in r²SCAN+rVV10 is typically 20 to 30% too narrow, by our tests."], "caution": "Some of these results are doubtful; see the notes after them.", "structure": {"cell": {"a": 3.523, "c": 18.561}, "sites": [["Pt", "3a", 0, 0, 0], ["S", "6c", 0, 0, 0.4005]], "relaxed_in": "r²SCAN+rVV10", "starting_structure": "a calculated one from the Alexandria database"}, "values": {}, "ground_state": {"method": "r²SCAN+rVV10", "program": "our DFT code", "energy_above_hull_meV_per_atom": 38, "magnetic_order": "none"}, "notes_on_the_results": {"notes": ["VASP then ran HSE06 on five of the defect's structures and on the perfect cell, with the atoms held. Those are the states that were stable in r²SCAN or might become so, with any other spin that lay lowest in PBEsol but that neither of the two could hold, and the hybrid hasn't tested any other charge. The valence-band top is the perfect cell's highest level, moved by r²SCAN's step from its k-point to the true top, and the gap of 2.1 eV is HSE06's by our DFT code. These values leave out spin–orbit coupling, which widens the ground state's gap by 0.03 eV.", "Its levels in HSE06 aren't settled, since not every run finished soundly.", "Counting from the valence-band top, the study from r²SCAN+rVV10's energies, in the same gap, has (+1/−1) at 0.26 eV. Not all of that study's levels are settled.", "These further numbers aren't settled. A state at a charge of −2 isn't counted, since a carrier is held only weakly or loosely, and a distortion that wasn't calculated might trap it. If it is counted, then by HSE06's own states, at +1, 0, −1 and −2, (0/−1) lies 0.35 eV above the valence-band top, and the uncounted state at a charge of −2 misses being stable by 0.58 eV. The energy of so spread an electron depends on the cell. At its one k-point, the perfect crystal's lowest empty level lies 0.48 eV above the conduction-band bottom, and the electron gains up to 0.12 eV by exchange with itself. The energy of so spread a hole depends on the cell. At its one k-point, the perfect crystal's highest filled level lies 0.06 eV below the valence-band top, and the hole gains up to 0.12 eV by exchange with itself.", "The remaining notes are on the crystal's structure and ground state.", "The crystal lies 38 meV per atom above another structure of this formula, a measured one (COD 1541044) in space group P-3m1."]}, "run_times": {"this_property": ["Our DFT code, r²SCAN single point, 2 runs (3 atoms): 3 s (196 k-points) and 5 s (578 k-points) on 4 vCPUs (AMD EPYC).", "Our DFT code, r²SCAN single point with band energies, 3 runs (3 atoms, 196 k-points): from 3 s (bands at 100 k-points) to 5 s (bands at 70 k-points) on 4 vCPUs (AMD EPYC), summing to 11 s.", "Our DFT code, HSE06 single point with band energies (3 atoms, 196 k-points, bands at 6 k-points): 31 s on 16 vCPUs (AMD EPYC).", "Our DFT code, r²SCAN single point with band energies (3 atoms, 256 k-points, bands at 4 k-points): 5 s on 4 vCPUs (AMD EPYC).", "Our DFT code, r²SCAN DFPT Γ-point phonons, permittivity and Born charges with their ground state (3 atoms, 256 k-points, further k-points of its own for the field's response): 29 s on 4 vCPUs (AMD EPYC).", "pydefect, finite-size charge corrections, 31 runs: 2 to 3 s each on 4 vCPUs, summing to 76 s.", "Its runs, timed or not, include those on the perfect crystal, and the semilocal search for the defect's structures."]}}